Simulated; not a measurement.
{"formula": "Ca3Mn2O7", "space_group": "I4/mmm", "property": "band gap and magnetic moments under pressure", "method": {"name": "r²SCAN+U (U = 1.7 eV on Mn), from cells of slightly less and more volume with the shape and atoms relaxed, at 0 K", "program": "dft", "known_error": "In our tests of r²SCAN on nine mostly stiff crystals without moments, the gap's dE/d ln V was on average 1.0 eV from the measured one and its dE/dP 7 meV per GPa, though a soft crystal's error per GPa can be many times that, and those tests say nothing of a magnet's slopes."}, "notes": ["The remaining notes are on the crystal's structure and ground state.", "A real form can lie above another if it is made at high pressure or temperature. DFT can also misrank two forms, as r²SCAN puts rutile above anatase, and hcp Co above bcc.", "In our tests on oxides, the gap in r²SCAN with a U missed measured ones by 0.5 eV on average, and was about as often too wide as too narrow.", "r²SCAN+U can choose the wrong magnetic order, or give one to a crystal that really has none."], "caution": "The crystal's structure or ground state is in some doubt; see the notes after the results.", "structure": {"cell": {"a": 3.713, "c": 19.227}, "sites": [["Ca", "2a", 0, 0, 0], ["Ca", "4e", 0, 0, 0.1844], ["Mn", "4e", 0, 0, 0.4007], ["O", "2b", 0, 0, 0.5], ["O", "4e", 0, 0, 0.3028], ["O", "8g", 0, 0.5, 0.098]], "relaxed_in": "r²SCAN+U (U = 1.7 eV on Mn)", "starting_structure": "a calculated one from the Materials Project"}, "values": {"gap_slope_with_pressure_meV_per_GPa": 27.5, "gap_slope_with_log_volume_eV": -4.71, "least_direct_gap_slope_with_log_volume_eV": -4.71, "log_moment_slope_with_log_volume": 0.38, "hydrostatic_bulk_modulus_GPa": 171}, "ground_state": {"method": "r²SCAN+U", "program": "dft", "energy_above_hull_meV_per_atom": 24, "band_gap_eV": 1.23, "magnetic_order": "antiferromagnetic"}, "notes_on_the_results": {"notes": ["With 2% less and more volume (steps of 0.02 in ln V), and the shape and atoms relaxed, in the same magnetic order, the pressure changes by +3.58 and −3.26 GPa, which is a bulk modulus of 171 GPa. Each 1% of volume changes a by 0.33% and c by 0.34%.", "The r²SCAN+U gap changes by +95 meV when squeezed and by −93 meV when stretched, so dE/d ln V is −4.71 eV and dE/dP is 27.5 meV per GPa.", "The gap stays direct, so the least direct gap has nearly the same slope.", "The integral of the spin density's size, which is 0.52 μB per atom, changes by −0.75% when squeezed and by +0.78% when stretched, so d ln m/d ln V is 0.38.", "The remaining notes are on the crystal's structure and ground state.", "Another structure of this formula, a measured one (COD 2012432) in space group Cmc2_1, lies 18 meV per atom below the crystal."]}, "run_times": {"this_property": ["r²SCAN+U relaxation in a fixed cell, 6 runs (24 atoms, 189 k-points, spin-polarised): from 18 s (2 steps) to 44 s (4 steps) on 16 vCPUs (AMD EPYC), summing to 2.8 min.", "r²SCAN+U single point with band energies, 3 runs (24 atoms, 189 k-points, bands at 34 k-points, spin-polarised): 19 to 21 s each on 16 vCPUs (AMD EPYC), summing to 61 s.", "Together these used 62 vCPU-minutes."]}}